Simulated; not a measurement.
{"formula": "Rb2PtUO6", "space_group": "Fm-3m", "property": "spin–orbit splittings at the band edges", "method": {"name": "r²SCAN with spin–orbit coupling", "program": "dft", "known_error": "In our tests on 11 semiconductors with no atom heavier than tellurium, r²SCAN's split-off energies were typically 5% under the measured ones (in Carrier and Wei, arXiv:cond-mat/0403409), while its gaps are usually too narrow, and its spin splittings have had only one test against measurement (Sakano et al., arXiv:1205.3005)."}, "notes": ["The bands, and so the gap, were made self-consistent with spin–orbit coupling, with no atom moved.", "The crystal has an inversion, which with time reversal keeps every level twofold, so no band's spins are split.", "The remaining notes are on the crystal's structure and ground state.", "Where empty 5f levels set the gap, that in r²SCAN can be far narrower than a hybrid functional's, and we haven't tested it against measurement.", "With spin–orbit coupling a gap in r²SCAN is usually too narrow, so it needn't be nearer the real one than the gap without."], "structure": {"cell": {"a": 8.244}, "sites": [["Rb", "8c", 0.25, 0.25, 0.25], ["Pt", "4a", 0, 0, 0], ["U", "4b", 0.5, 0.5, 0.5], ["O", "24e", 0.2468, 0, 0]], "relaxed_in": "r²SCAN", "starting_structure": "a calculated one from the Alexandria database"}, "values": {"r²SCAN_gap_without_the_coupling_eV": 1.37, "r²SCAN_gap_with_the_coupling_eV": 1.11, "valence_top_at": "X", "conduction_bottom_at": "X", "valence_spin_splitting_meV": 0, "valence_spin_splitting_coefficient_α_eV_Å": 0, "conduction_spin_splitting_meV": 0, "conduction_spin_splitting_coefficient_α_eV_Å": 0}, "ground_state": {"method": "r²SCAN", "program": "dft", "energy_above_hull_meV_per_atom": 42, "magnetic_order": "none"}, "notes_on_the_results": {"notes": ["Without the coupling, neither edge is a threefold level that lies clear of the other bands, so no split-off energy is given."]}, "run_times": {"this_property": ["r²SCAN+SOC single point with band energies (10 atoms, 4×4×4 k-mesh, with a search for the band edges over many further k-points): 5 s on 16 vCPUs (Intel Xeon)."]}}